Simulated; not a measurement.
{"formula": "Ti4FeAl2O", "space_group": "P-3m1", "property": "magnetic moments under pressure", "method": {"name": "r²SCAN, from cells of slightly less and more volume with the shape and atoms relaxed, at 0 K", "program": "dft", "known_error": "In our tests of r²SCAN on three strongly magnetic metals, the net moment's fall with pressure was within 12% of the measured one in two of them, but three times too small in YFe₂, and in 29 crystals whose d ln m/d ln V was 1 or more, another meta-GGA found no magnetic order in half, and typically differed by a factor of two in the rest."}, "notes": ["The remaining notes are on the crystal's structure and ground state.", "r²SCAN can give a metal moments that are too large, or that the real one lacks, and can choose the wrong order."], "caution": "The crystal's structure or ground state is in some doubt; see the notes after the results.", "structure": {"cell": {"a": 2.9, "c": 15.479}, "sites": [["Ti", "2d", "1/3", "2/3", 0.1243], ["Ti", "2d", "1/3", "2/3", 0.4151], ["Fe", "1a", 0, 0, 0], ["Al", "2d", "1/3", "2/3", 0.727], ["O", "1b", 0, 0, 0.5]], "relaxed_in": "r²SCAN", "starting_structure": "a calculated one, made by putting other elements into a structure from the Materials Project or the Crystallography Open Database and relaxing it with the learned potential PET-OMat"}, "values": {"log_moment_slope_with_log_volume": 2.13, "hydrostatic_bulk_modulus_GPa": 136}, "ground_state": {"method": "r²SCAN", "program": "dft", "energy_above_hull_meV_per_atom": 182, "magnetic_order": "ferromagnetic", "kind_of_order_is_decided_in_this_method": false}, "notes_on_the_results": {"notes": ["With 2% less and more volume (steps of 0.02 in ln V), and the shape and atoms relaxed, in the same magnetic order, the pressure changes by +2.81 and −2.63 GPa, which is a bulk modulus of 136 GPa. Each 1% of volume changes a by 0.36% and c by 0.28%.", "The integral of the spin density's size, which is 0.39 μB per atom, changes by −4.33% when squeezed and by +4.20% when stretched, so d ln m/d ln V is 2.13. The net moment changes by −0.025 and +0.005 μB per formula unit.", "The remaining notes are on the crystal's structure and ground state.", "The magnetic order is undecided, since the lowest states are too close to rank with confidence."]}, "run_times": {"this_property": ["r²SCAN relaxation in a fixed cell, 5 runs (8 atoms, 972 k-points, spin-polarised): from 18 s (3 steps) to 27 s (4 steps) on 16 vCPUs (AMD EPYC), summing to 1.9 min."]}}